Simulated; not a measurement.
{"material": "Pt₃Si on CdSe(000-1)", "family": "metallic compounds on III–V and II–VI semiconductors", "design": {"semiconductor": "CdSe", "face": "(000-1)", "contact": "Pt3Si"}, "name": "Pt₃Si on CdSe(000-1)", "semiconductor": "CdSe", "semiconductor_face": "(000-1)", "contact": "Pt3Si", "contact_structure": "cementite type", "contact_space_group": "Pnma", "spin": "none, so any magnetic order is left out", "terminating_element": null, "segregated_element": null, "method": "Periodic cells of alternating semiconductor and contact, each with two interfaces and its own orientation of the contact, which takes the strain. The learned potential PET-MAD chose each cell's endings and arrangement. Our DFT code then relaxed all but the semiconductor's middle in r²SCAN (PAW, 480 eV). A barrier joins r²SCAN's Fermi level to the bulk's HSE06 band edges through the electrostatic potential in that middle, with spin–orbit coupling in the valence edge. It is the named face's, and the interface energy is the mean of that face's and the opposite one's. The interface energy is against the bulk semiconductor and the strained contact, whose strain energy is the learned potential's, at the chemical potentials given, which are in the middle of any range that is left free, and against the pure element for any added atoms. That with no reservoir has each cell at the potentials that favour it least, of those that the two crystals allow. A relaxation has settled once its forces are under 0.12 eV/Å and the next step promises under 0.03 eV, or once they are under 0.35 eV/Å and two steps have gained under 0.03 eV.", "check_against_measurements": {"summary": "This method failed its comparison with measurements on such contacts. Against 47 published barriers of cleanly laid contacts on III–V crystals, nearly all pure metals and two on an antimony-covered face, it was 0.30 eV off (root mean square), and 0.19 eV too low on average. The difference between two contacts on one crystal was 0.22 eV off, which is worse than the 0.17 eV of predicting none, though the difference between two semiconductors under one metal did beat that. These compounds, the ordered alloys and interface energies are unchecked. So these values are this method's, and aren't known to be a real contact's.", "properties": {}}, "notes": ["on this polar face the barrier is rough, as the potential's slope in the semiconductor's middle is followed in a straight line to the face", "every interface is clean and at 0 K; the search lets the outer 3 to 4 Å of each crystal mix, which for a reactive metal can take up most or all of the contact, as that may be only 11 Å thick", "the search is short and can miss the lowest arrangement, and the barriers have no image lowering or band bending", "the k-mesh is shifted to leave out the zone's centre, so states at a band's very edge aren't sampled; a negative barrier means that the Fermi level lies in the band, and its size is rough", "VASP supplied the band edges' small steps from the k-mesh to the true extrema, and the spin–orbit shift", "the search could add or remove outer atoms, so the element that meets the contact needn't be the one that usually ends this face", "the comparison with measurements above has no II–VI crystal; in a separate one, electron barriers on ZnS, ZnTe and CdTe were nearly 0.4 eV too low"], "electron_barrier_eV": 0.31, "hole_barrier_eV": 1.1, "hse06_band_gap_eV": 1.41, "interface_energy_J_per_m2": 0.99, "interface_energy_with_no_reservoir_J_per_m2": 1.19, "values_are": "means over the cells", "cells_without_a_result": 0, "barrier_standard_error_eV": 0.1, "barrier_standard_error_is": "from the 0.14 eV by which such a contact's cells usually scatter", "chemical_potentials_against_the_elements_eV": {"Cd": -0.76, "Se": -0.76, "Pt": -0.36, "Si": -1.07}, "cells": [{"contact_face": "(110)", "contact_strains_percent": [5.4, 3.8], "area_angstrom2": 114.5, "formula": "Cd56Pt70Se56Si25", "electron_barrier_eV": 0.38, "hole_barrier_eV": 1.03, "interface_energy_J_per_m2": 1.03, "rough_electron_barrier_at_the_opposite_face_eV": -0.01, "k_mesh": [4, 4, 1], "largest_force_eV_per_angstrom": 0.05, "relaxation_settled": true, "thickest_mixed_layer_angstrom": 0.0, "contact_atoms": 95, "contact_atoms_over_3.6_angstrom_from_the_semiconductors": 65, "structure_from_the_learned_potential": {"lattice_angstrom": [[8.692, 7.528, 0.0], [-10.865, 3.764, 0.0], [0.219, -0.031, 41.206]], "species": ["Si", "Si", "Pt", "Pt", "Pt", "Pt", "Pt", "Pt", "Pt", "Pt", "Pt", "Si", "Si", "Pt", "Si", "Pt", "Pt", "Pt", "Si", "Pt", "Si", "Pt", "Si", "Pt", "Pt", "Pt", "Pt", "Pt", "Pt", "Pt", "Cd", "Pt", "Cd", "Cd", "Cd", "Cd", "Cd", "Cd", "Se", "Se", "Se", "Se", "Se", "Se", "Se", "Cd", "Cd", "Cd", "Cd", "Cd", "Cd", "Cd", "Se", "Se", "Se", "Se", "Se", "Se", "Se", "Cd", "Cd", "Cd", "Cd", "Cd", "Cd", "Cd", "Se", "Se", "Se", "Se", "Se", "Se", "Se", "Cd", "Cd", "Cd", "Cd", "Cd", "Cd", "Cd", "Se", "Se", "Se", "Se", "Se", "Se", "Se", "Cd", "Cd", "Cd", "Cd", "Cd", "Cd", "Cd", "Se", "Se", "Se", "Se", "Se", "Se", "Se", "Cd", "Cd", "Cd", "Cd", "Cd", "Cd", "Cd", "Se", "Se", "Se", "Se", "Se", "Se", "Se", "Cd", "Cd", "Cd", "Cd", "Cd", "Cd", "Cd", "Se", "Se", "Se", "Se", "Se", "Se", "Se", "Cd", "Cd", "Cd", "Cd", "Cd", "Cd", "Se", "Se", "Se", "Se", "Se", "Se", "Se", "Cd", "Si", "Pt", "Pt", "Pt", "Pt", "Pt", "Pt", "Pt", "Pt", "Si", "Si", "Pt", "Pt", "Si", "Pt", "Pt", "Si", "Si", "Pt", "Pt", "Pt", "Pt", "Pt", "Pt", "Pt", "Pt", "Pt", "Si", "Pt", "Pt", "Si", "Si", "Pt", "Pt", "Si", "Si", "Pt", "Pt", "Pt", "Pt", "Pt", "Pt", "Pt", "Pt", "Si", "Si", "Pt", "Pt", "Pt", "Pt", "Si", "Si", "Pt", "Pt", "Pt", "Pt", "Pt", "Pt", "Pt", "Pt", "Si", "Si", "Pt", "Pt"], "cartesian_positions_angstrom": [[-1.295, 4.118, -17.55], [-6.593, 6.659, -17.519], [-0.275, 1.836, -17.741], [-3.522, 4.946, -17.374], [-6.314, 3.187, -17.245], [0.226, 5.976, -17.583], [2.0, 3.474, -17.27], [-4.689, 8.14, -17.034], [-1.719, 8.583, -17.163], [6.666, 7.297, -17.043], [3.854, 6.625, -16.924], [-1.832, 10.956, -16.632], [3.816, 8.93, -16.247], [-2.672, 2.389, -16.281], [-2.934, 6.812, -15.956], [-5.513, 5.678, -15.654], [-0.072, 4.008, -15.498], [1.599, 7.989, -16.02], [-7.357, 4.215, -15.293], [1.294, 1.448, -15.414], [1.786, 5.569, -15.814], [3.779, 4.436, -15.323], [5.586, 6.084, -15.224], [-0.161, 9.92, -15.22], [-0.761, 6.884, -15.108], [-2.759, 4.772, -14.723], [-5.178, 3.105, -14.695], [7.758, 6.949, -14.54], [-4.339, 7.86, -14.304], [5.117, 8.235, -14.294], [-1.164, 2.093, -13.798], [-7.429, 6.07, -13.748], [-1.923, 8.612, -13.127], [-0.072, 5.16, -12.944], [1.942, 8.71, -13.338], [-4.751, 5.211, -12.729], [-9.033, 4.089, -12.729], [4.12, 4.893, -12.529], [-2.336, 3.885, -12.131], [4.058, 7.45, -12.148], [1.895, 3.448, -12.049], [8.132, 7.405, -11.957], [0.06, 7.538, -11.826], [-4.351, 7.632, -11.753], [-6.607, 3.547, -11.801], [-2.154, 3.847, -9.421], [4.435, 7.623, -9.506], [2.218, 3.714, -9.379], [8.636, 7.536, -9.253], [0.062, 7.504, -9.171], [-6.537, 3.724, -9.154], [-4.377, 7.568, -8.999], [-8.725, 5.003, -8.428], [4.29, 5.117, -8.466], [-4.337, 5.01, -8.424], [-2.136, 8.796, -8.407], [-2.186, 1.346, -8.464], [0.039, 4.967, -8.449], [2.256, 8.736, -8.396], [-8.692, 5.018, -5.757], [4.346, 5.018, -5.757], [-4.346, 5.018, -5.757], [-2.173, 8.782, -5.757], [-2.173, 1.255, -5.757], [0.0, 5.018, -5.757], [2.173, 8.782, -5.757], [-6.519, 3.764, -4.877], [-4.346, 7.528, -4.877], [-2.173, 3.764, -4.877], [0.0, 7.528, -4.877], [0.0, 0.0, -4.877], [2.173, 3.764, -4.877], [4.346, 7.528, -4.877], [-6.519, 3.764, -2.212], [-4.346, 7.528, -2.212], [-2.173, 3.764, -2.212], [0.0, 7.528, -2.212], [0.0, 0.0, -2.212], [2.173, 3.764, -2.212], [4.346, 7.528, -2.212], [-8.692, 5.018, -1.332], [4.346, 5.018, -1.332], [-4.346, 5.018, -1.332], [-2.173, 8.782, -1.332], [-2.173, 1.255, -1.332], [0.0, 5.018, -1.332], [2.173, 8.782, -1.332], [-8.692, 5.018, 1.332], [4.346, 5.018, 1.332], [-4.346, 5.018, 1.332], [-2.173, 8.782, 1.332], [-2.173, 1.255, 1.332], [0.0, 5.018, 1.332], [2.173, 8.782, 1.332], [-6.519, 3.764, 2.212], [-4.346, 7.528, 2.212], [-2.173, 3.764, 2.212], [0.0, 7.528, 2.212], [0.0, 0.0, 2.212], [2.173, 3.764, 2.212], [4.346, 7.528, 2.212], [-6.519, 3.764, 4.877], [-4.346, 7.528, 4.877], [-2.173, 3.764, 4.877], [0.0, 7.528, 4.877], [0.0, 0.0, 4.877], [2.173, 3.764, 4.877], [4.346, 7.528, 4.877], [-8.692, 5.018, 5.757], [4.346, 5.018, 5.757], [-4.346, 5.018, 5.757], [-2.173, 8.782, 5.757], [-2.173, 1.255, 5.757], [0.0, 5.018, 5.757], [2.173, 8.782, 5.757], [-8.713, 5.002, 8.421], [4.382, 5.043, 8.42], [-4.164, 4.917, 8.403], [-2.2, 8.757, 8.42], [-2.147, 1.438, 8.421], [-0.187, 4.932, 8.409], [2.16, 8.766, 8.408], [2.137, 3.801, 9.132], [-6.474, 3.78, 9.18], [-2.212, 11.273, 9.279], [-2.174, 3.756, 9.627], [-0.01, 7.485, 9.249], [4.384, 7.586, 9.261], [-4.359, 7.451, 9.297], [-6.405, 3.822, 11.785], [2.03, 3.783, 11.74], [-2.206, 11.18, 11.927], [4.334, 7.772, 11.884], [-0.026, 7.5, 11.878], [-4.357, 7.361, 11.947], [4.305, 5.094, 12.445], [-8.702, 5.029, 12.487], [2.076, 8.883, 12.745], [-2.224, 8.651, 12.78], [0.117, 5.083, 12.999], [-2.105, 1.098, 13.09], [-4.68, 5.104, 13.338], [-2.29, 4.199, 13.664], [4.363, 5.639, 14.701], [-8.443, 5.572, 14.815], [6.209, 7.088, 15.064], [-1.567, 2.189, 15.314], [1.702, 9.371, 15.124], [-2.354, 8.244, 15.194], [2.373, 6.69, 15.318], [0.357, 4.566, 15.424], [-4.304, 1.432, 15.858], [-7.064, 4.081, 15.898], [-0.186, 8.292, 15.899], [-4.684, 4.283, 15.914], [3.066, 4.152, 16.059], [0.635, 2.361, 16.238], [-5.018, 8.37, 16.221], [-2.158, 5.556, 16.282], [-3.207, 9.784, 16.813], [3.093, 7.65, 17.319], [0.46, 6.628, 17.307], [-0.338, 10.407, 17.034], [-2.684, 2.859, 17.677], [-0.524, 0.698, 17.429], [-8.114, 5.49, 17.548], [-6.194, 2.514, 17.654], [5.486, 7.199, 17.726], [-1.858, 8.074, 17.876], [1.071, 3.942, 18.023], [-6.447, 7.175, 17.939], [-4.16, 6.48, 17.907], [3.328, 5.551, 18.499], [-4.593, 4.222, 18.307], [-1.141, 4.656, 18.133], [-3.337, 9.94, 19.288], [1.874, 7.904, 19.395], [-2.514, 1.158, 19.413], [-7.929, 2.587, 19.27], [-0.606, 2.536, 19.648], [-6.526, 4.515, 19.68], [-4.569, 2.411, 20.006], [-9.765, 4.008, 19.58], [-5.339, 8.041, 19.925], [-0.16, 5.974, 19.881], [2.82, 3.114, 20.077], [-2.843, 4.939, 19.855], [2.085, 5.405, 20.546], [-3.027, 7.378, 19.995], [4.586, 7.12, 20.355], [-0.829, 8.676, 20.352], [-1.414, 0.449, 21.411], [-7.019, 2.252, 21.574], [1.217, 1.754, 21.394], [-4.736, 3.703, 22.03], [0.471, 3.994, 21.703], [-4.807, 6.055, 21.814], [-2.299, 3.167, 21.849], [-7.416, 5.043, 22.256], [-3.218, 8.936, 21.876], [2.402, 7.139, 22.09], [3.951, 4.695, 22.138], [-1.861, 6.506, 22.016], [5.642, 6.337, 22.314], [0.175, 8.065, 22.453], [-4.087, 1.275, 22.656], [-9.593, 3.22, 22.303]]}, "structure_relaxed_in_r2scan": {"lattice_angstrom": [[8.692, 7.528, 0.0], [-10.865, 3.764, 0.0], [0.202, -0.023, 41.213]], "species": ["Si", "Si", "Pt", "Pt", "Pt", "Pt", "Pt", "Pt", "Pt", "Pt", "Pt", "Si", "Si", "Pt", "Si", "Pt", "Pt", "Pt", "Si", "Pt", "Si", "Pt", "Si", "Pt", "Pt", "Pt", "Pt", "Pt", "Pt", "Pt", "Cd", "Pt", "Cd", "Cd", "Cd", "Cd", "Cd", "Cd", "Se", "Se", "Se", "Se", "Se", "Se", "Se", "Cd", "Cd", "Cd", "Cd", "Cd", "Cd", "Cd", "Se", "Se", "Se", "Se", "Se", "Se", "Se", "Cd", "Cd", "Cd", "Cd", "Cd", "Cd", "Cd", "Se", "Se", "Se", "Se", "Se", "Se", "Se", "Cd", "Cd", "Cd", "Cd", "Cd", "Cd", "Cd", "Se", "Se", "Se", "Se", "Se", "Se", "Se", "Cd", "Cd", "Cd", "Cd", "Cd", "Cd", "Cd", "Se", "Se", "Se", "Se", "Se", "Se", "Se", "Cd", "Cd", "Cd", "Cd", "Cd", "Cd", "Cd", "Se", "Se", "Se", "Se", "Se", "Se", "Se", "Cd", "Cd", "Cd", "Cd", "Cd", "Cd", "Cd", "Se", "Se", "Se", "Se", "Se", "Se", "Se", "Cd", "Cd", "Cd", "Cd", "Cd", "Cd", "Se", "Se", "Se", "Se", "Se", "Se", "Se", "Cd", "Si", "Pt", "Pt", "Pt", "Pt", "Pt", "Pt", "Pt", "Pt", "Si", "Si", "Pt", "Pt", "Si", "Pt", "Pt", "Si", "Si", "Pt", "Pt", "Pt", "Pt", "Pt", "Pt", "Pt", "Pt", "Pt", "Si", "Pt", "Pt", "Si", "Si", "Pt", "Pt", "Si", "Si", "Pt", "Pt", "Pt", "Pt", "Pt", "Pt", "Pt", "Pt", "Si", "Si", "Pt", "Pt", "Pt", "Pt", "Si", "Si", "Pt", "Pt", "Pt", "Pt", "Pt", "Pt", "Pt", "Pt", "Si", "Si", "Pt", "Pt"], "cartesian_positions_angstrom": [[-1.298, 4.136, -17.64], [-6.565, 6.663, -17.573], [-0.299, 1.838, -17.762], [-3.531, 4.875, -17.411], [-6.231, 3.202, -17.269], [0.26, 5.96, -17.642], [2.041, 3.484, -17.278], [-4.747, 8.211, -17.045], [-1.679, 8.589, -17.12], [6.651, 7.325, -17.017], [3.819, 6.681, -16.917], [-1.842, 10.95, -16.603], [3.786, 8.955, -16.186], [-2.667, 2.361, -16.238], [-3.039, 6.796, -16.045], [-5.491, 5.728, -15.676], [-0.104, 3.969, -15.574], [1.556, 7.943, -15.95], [-7.374, 4.303, -15.369], [1.276, 1.456, -15.432], [1.76, 5.54, -15.811], [3.793, 4.533, -15.299], [5.563, 6.188, -15.176], [-0.085, 9.958, -15.229], [-0.861, 6.749, -15.216], [-2.838, 4.739, -14.786], [-5.342, 3.132, -14.652], [7.808, 6.928, -14.524], [-4.304, 7.94, -14.335], [5.085, 8.288, -14.209], [-1.156, 2.076, -13.795], [-7.441, 6.144, -13.792], [-1.827, 8.524, -13.261], [-0.087, 5.132, -13.028], [1.943, 8.629, -13.296], [-4.759, 5.227, -12.772], [-8.989, 4.12, -12.784], [4.145, 4.873, -12.538], [-2.324, 3.87, -12.116], [4.083, 7.427, -12.072], [1.901, 3.423, -12.046], [8.205, 7.371, -11.946], [0.059, 7.479, -11.795], [-4.32, 7.614, -11.778], [-6.571, 3.494, -11.817], [-2.159, 3.819, -9.438], [4.439, 7.604, -9.436], [2.214, 3.707, -9.384], [8.661, 7.524, -9.273], [0.056, 7.486, -9.164], [-6.509, 3.713, -9.176], [-4.356, 7.567, -9.053], [-8.701, 4.988, -8.426], [4.302, 5.087, -8.454], [-4.325, 5.015, -8.42], [-2.127, 8.791, -8.393], [-2.16, 1.328, -8.446], [0.033, 4.946, -8.436], [2.249, 8.728, -8.385], [-8.692, 5.018, -5.757], [4.346, 5.018, -5.757], [-4.346, 5.018, -5.757], [-2.173, 8.782, -5.757], [-2.173, 1.255, -5.757], [0.0, 5.018, -5.757], [2.173, 8.782, -5.757], [-6.519, 3.764, -4.877], [-4.346, 7.528, -4.877], [-2.173, 3.764, -4.877], [0.0, 7.528, -4.877], [0.0, 0.0, -4.877], [2.173, 3.764, -4.877], [4.346, 7.528, -4.877], [-6.519, 3.764, -2.212], [-4.346, 7.528, -2.212], [-2.173, 3.764, -2.212], [0.0, 7.528, -2.212], [0.0, 0.0, -2.212], [2.173, 3.764, -2.212], [4.346, 7.528, -2.212], [-8.692, 5.018, -1.332], [4.346, 5.018, -1.332], [-4.346, 5.018, -1.332], [-2.173, 8.782, -1.332], [-2.173, 1.255, -1.332], [0.0, 5.018, -1.332], [2.173, 8.782, -1.332], [-8.692, 5.018, 1.332], [4.346, 5.018, 1.332], [-4.346, 5.018, 1.332], [-2.173, 8.782, 1.332], [-2.173, 1.255, 1.332], [0.0, 5.018, 1.332], [2.173, 8.782, 1.332], [-6.519, 3.764, 2.212], [-4.346, 7.528, 2.212], [-2.173, 3.764, 2.212], [0.0, 7.528, 2.212], [0.0, 0.0, 2.212], [2.173, 3.764, 2.212], [4.346, 7.528, 2.212], [-6.519, 3.764, 4.877], [-4.346, 7.528, 4.877], [-2.173, 3.764, 4.877], [0.0, 7.528, 4.877], [0.0, 0.0, 4.877], [2.173, 3.764, 4.877], [4.346, 7.528, 4.877], [-8.692, 5.018, 5.757], [4.346, 5.018, 5.757], [-4.346, 5.018, 5.757], [-2.173, 8.782, 5.757], [-2.173, 1.255, 5.757], [0.0, 5.018, 5.757], [2.173, 8.782, 5.757], [-8.716, 4.997, 8.431], [4.368, 5.034, 8.426], [-4.177, 4.916, 8.408], [-2.209, 8.758, 8.426], [-2.15, 1.427, 8.424], [-0.182, 4.929, 8.41], [2.157, 8.752, 8.41], [2.131, 3.793, 9.154], [-6.478, 3.765, 9.182], [-2.215, 11.268, 9.29], [-2.177, 3.753, 9.607], [-0.017, 7.477, 9.246], [4.382, 7.576, 9.25], [-4.368, 7.451, 9.288], [-6.408, 3.777, 11.795], [1.991, 3.765, 11.774], [-2.236, 11.154, 11.952], [4.323, 7.774, 11.884], [-0.039, 7.419, 11.88], [-4.396, 7.376, 11.942], [4.266, 5.104, 12.443], [-8.712, 4.991, 12.486], [2.042, 8.836, 12.761], [-2.222, 8.605, 12.776], [0.028, 5.006, 13.002], [-2.118, 1.1, 13.07], [-4.747, 5.137, 13.323], [-2.394, 4.201, 13.849], [4.346, 5.674, 14.706], [-8.416, 5.617, 14.799], [6.156, 7.126, 15.084], [-1.54, 2.154, 15.331], [1.692, 9.327, 15.145], [-2.348, 8.21, 15.184], [2.303, 6.639, 15.367], [0.369, 4.515, 15.435], [-4.216, 1.639, 15.974], [-7.085, 4.068, 15.84], [-0.199, 8.279, 15.955], [-4.736, 4.443, 15.947], [3.093, 4.146, 16.063], [0.66, 2.297, 16.227], [-5.014, 8.307, 16.136], [-2.108, 5.574, 16.359], [-3.246, 9.771, 16.773], [3.142, 7.722, 17.235], [0.422, 6.58, 17.372], [-0.303, 10.426, 17.042], [-2.585, 2.951, 17.723], [-0.526, 0.651, 17.432], [-7.997, 5.492, 17.577], [-6.189, 2.62, 17.637], [5.48, 7.131, 17.719], [-1.856, 8.125, 17.87], [1.117, 3.852, 17.987], [-6.395, 7.209, 17.935], [-4.131, 6.501, 17.937], [3.319, 5.566, 18.468], [-4.527, 4.227, 18.325], [-1.029, 4.7, 18.245], [-3.372, 9.897, 19.296], [1.946, 7.97, 19.281], [-2.488, 1.13, 19.338], [-7.904, 2.627, 19.267], [-0.582, 2.503, 19.661], [-6.446, 4.519, 19.743], [-4.538, 2.364, 19.991], [-9.784, 3.982, 19.587], [-5.365, 8.024, 19.95], [-0.073, 6.049, 19.999], [2.822, 3.108, 20.094], [-2.773, 5.012, 19.879], [2.148, 5.398, 20.528], [-3.035, 7.423, 20.035], [4.609, 7.091, 20.373], [-0.828, 8.732, 20.355], [-1.493, 0.456, 21.411], [-7.061, 2.263, 21.557], [1.22, 1.716, 21.397], [-4.751, 3.672, 21.971], [0.522, 3.957, 21.691], [-4.835, 6.011, 21.796], [-2.305, 3.148, 21.803], [-7.454, 5.018, 22.313], [-3.196, 8.981, 21.91], [2.37, 7.157, 22.049], [3.962, 4.749, 22.167], [-1.869, 6.565, 22.064], [5.642, 6.364, 22.361], [0.142, 8.075, 22.447], [-4.135, 1.307, 22.698], [-9.641, 3.235, 22.356]]}}, {"contact_face": "(011)", "contact_strains_percent": [6.1, 1.6], "area_angstrom2": 114.5, "formula": "Cd57Pt69Se56Si26", "electron_barrier_eV": 0.24, "hole_barrier_eV": 1.17, "interface_energy_J_per_m2": 0.95, "rough_electron_barrier_at_the_opposite_face_eV": 0.07, "k_mesh": [4, 4, 1], "largest_force_eV_per_angstrom": 0.041, "relaxation_settled": true, "thickest_mixed_layer_angstrom": 0.9, "contact_atoms": 95, "contact_atoms_over_3.6_angstrom_from_the_semiconductors": 63, "structure_from_the_learned_potential": {"lattice_angstrom": [[8.692, 7.528, 0.0], [-10.865, 3.764, 0.0], [3.409, -2.85, 41.435]], "species": ["Pt", "Pt", "Pt", "Pt", "Si", "Si", "Si", "Si", "Pt", "Pt", "Pt", "Pt", "Pt", "Pt", "Pt", "Pt", "Pt", "Si", "Pt", "Pt", "Pt", "Pt", "Pt", "Si", "Si", "Si", "Pt", "Cd", "Pt", "Pt", "Pt", "Pt", "Cd", "Cd", "Cd", "Cd", "Cd", "Cd", "Cd", "Se", "Se", "Se", "Se", "Se", "Se", "Se", "Cd", "Cd", "Cd", "Cd", "Cd", "Cd", "Cd", "Se", "Se", "Se", "Se", "Se", "Se", "Se", "Cd", "Cd", "Cd", "Cd", "Cd", "Cd", "Cd", "Se", "Se", "Se", "Se", "Se", "Se", "Se", "Cd", "Cd", "Cd", "Cd", "Cd", "Cd", "Cd", "Se", "Se", "Se", "Se", "Se", "Se", "Se", "Cd", "Cd", "Cd", "Cd", "Cd", "Cd", "Cd", "Se", "Se", "Se", "Se", "Se", "Se", "Se", "Cd", "Cd", "Cd", "Cd", "Cd", "Cd", "Cd", "Se", "Se", "Se", "Se", "Se", "Se", "Se", "Cd", "Cd", "Cd", "Cd", "Cd", "Cd", "Cd", "Se", "Se", "Se", "Se", "Se", "Se", "Se", "Cd", "Cd", "Cd", "Cd", "Cd", "Cd", "Se", "Se", "Se", "Se", "Se", "Se", "Se", "Cd", "Pt", "Pt", "Pt", "Si", "Pt", "Si", "Pt", "Pt", "Pt", "Pt", "Pt", "Pt", "Si", "Si", "Si", "Si", "Pt", "Pt", "Pt", "Si", "Pt", "Pt", "Pt", "Pt", "Pt", "Si", "Si", "Si", "Pt", "Pt", "Pt", "Pt", "Pt", "Pt", "Pt", "Pt", "Si", "Si", "Si", "Si", "Pt", "Pt", "Pt", "Pt", "Pt", "Pt", "Pt", "Pt", "Pt", "Pt", "Pt", "Pt", "Pt", "Pt", "Pt", "Pt", "Si", "Si", "Si", "Si", "Pt", "Pt", "Pt", "Pt"], "cartesian_positions_angstrom": [[-3.533, 5.438, -17.851], [1.806, 3.339, -18.001], [-2.912, 10.691, -17.795], [2.644, 7.893, -18.061], [-2.134, 7.34, -17.209], [-0.232, 1.851, -17.337], [3.03, 5.457, -17.531], [-5.755, 3.074, -17.402], [5.097, 6.717, -17.466], [-6.532, 5.336, -17.396], [-0.015, 8.513, -17.276], [-0.902, 4.19, -17.342], [-4.429, 8.053, -16.962], [-3.83, 1.862, -16.943], [-9.078, 4.447, -16.786], [3.421, 3.741, -15.757], [-2.028, 5.866, -15.337], [0.303, 5.382, -15.586], [-0.653, 0.673, -15.244], [2.346, 9.17, -15.581], [-4.477, 4.259, -15.542], [2.446, 6.388, -15.488], [-2.12, 9.153, -15.537], [-5.386, 6.384, -15.526], [6.515, 6.386, -15.554], [0.088, 10.068, -15.43], [0.76, 3.092, -15.298], [-2.161, 2.965, -14.951], [0.104, 7.655, -14.665], [-7.169, 4.309, -14.796], [4.878, 7.842, -14.735], [-4.441, 8.097, -14.248], [3.874, 5.014, -13.361], [1.597, 1.356, -13.289], [2.307, 8.608, -12.873], [-4.165, 4.793, -12.868], [0.099, 4.544, -12.845], [-1.937, 0.889, -12.686], [-1.985, 8.407, -12.783], [-6.545, 3.665, -12.304], [0.205, 7.119, -11.96], [4.425, 7.273, -12.02], [-2.103, 3.452, -11.838], [2.306, 3.51, -11.843], [-1.982, 10.935, -11.835], [-4.293, 7.266, -11.895], [-6.582, 3.858, -9.569], [2.158, 3.759, -9.239], [0.034, 0.001, -9.22], [0.049, 7.546, -9.247], [-2.194, 3.778, -9.197], [4.334, 7.562, -9.266], [-4.365, 7.565, -9.194], [-8.663, 5.014, -8.404], [4.324, 5.058, -8.415], [-4.415, 5.015, -8.47], [-2.152, 8.759, -8.417], [-2.165, 1.239, -8.417], [-0.005, 5.036, -8.41], [2.186, 8.896, -8.498], [-8.692, 5.018, -5.757], [4.346, 5.018, -5.757], [-4.346, 5.018, -5.757], [-2.173, 8.782, -5.757], [-2.173, 1.255, -5.757], [0.0, 5.018, -5.757], [2.173, 8.782, -5.757], [-6.519, 3.764, -4.877], [-4.346, 7.528, -4.877], [-2.173, 3.764, -4.877], [0.0, 7.528, -4.877], [0.0, 0.0, -4.877], [2.173, 3.764, -4.877], [4.346, 7.528, -4.877], [-6.519, 3.764, -2.212], [-4.346, 7.528, -2.212], [-2.173, 3.764, -2.212], [0.0, 7.528, -2.212], [0.0, 0.0, -2.212], [2.173, 3.764, -2.212], [4.346, 7.528, -2.212], [-8.692, 5.018, -1.332], [4.346, 5.018, -1.332], [-4.346, 5.018, -1.332], [-2.173, 8.782, -1.332], [-2.173, 1.255, -1.332], [0.0, 5.018, -1.332], [2.173, 8.782, -1.332], [-8.692, 5.018, 1.332], [4.346, 5.018, 1.332], [-4.346, 5.018, 1.332], [-2.173, 8.782, 1.332], [-2.173, 1.255, 1.332], [0.0, 5.018, 1.332], [2.173, 8.782, 1.332], [-6.519, 3.764, 2.212], [-4.346, 7.528, 2.212], [-2.173, 3.764, 2.212], [0.0, 7.528, 2.212], [0.0, 0.0, 2.212], [2.173, 3.764, 2.212], [4.346, 7.528, 2.212], [-6.519, 3.764, 4.877], [-4.346, 7.528, 4.877], [-2.173, 3.764, 4.877], [0.0, 7.528, 4.877], [0.0, 0.0, 4.877], [2.173, 3.764, 4.877], [4.346, 7.528, 4.877], [-8.692, 5.018, 5.757], [4.346, 5.018, 5.757], [-4.346, 5.018, 5.757], [-2.173, 8.782, 5.757], [-2.173, 1.255, 5.757], [0.0, 5.018, 5.757], [2.173, 8.782, 5.757], [-8.872, 4.95, 8.417], [4.375, 5.067, 8.419], [-4.378, 5.01, 8.41], [-2.144, 8.993, 8.4], [-2.041, 1.107, 8.406], [0.008, 5.029, 8.413], [2.208, 8.755, 8.424], [-2.178, 3.694, 9.134], [-6.589, 3.768, 9.2], [-4.281, 7.556, 9.201], [-0.039, 7.553, 9.26], [-2.177, 11.295, 9.608], [4.384, 7.549, 9.383], [2.204, 3.76, 9.248], [-2.159, 3.541, 11.732], [-6.674, 3.72, 11.837], [-4.26, 7.459, 11.806], [-0.091, 7.486, 11.889], [2.063, 3.772, 11.852], [4.414, 7.582, 12.07], [-4.371, 4.894, 12.462], [2.097, 8.724, 12.716], [-0.142, 4.964, 12.666], [4.445, 4.956, 12.763], [-8.815, 5.003, 12.832], [-2.146, 1.279, 13.138], [-2.249, 8.464, 13.339], [-2.164, 11.056, 13.836], [2.105, 2.974, 14.715], [-4.698, 4.95, 14.866], [2.048, 8.578, 15.157], [5.021, 5.476, 15.022], [-0.183, 4.618, 15.119], [-6.133, 3.31, 15.727], [-3.618, 8.609, 15.553], [-0.819, 8.812, 15.678], [-2.094, 2.102, 15.521], [2.562, 5.54, 15.672], [-8.405, 4.039, 15.773], [4.544, 7.632, 15.647], [0.463, 6.816, 15.784], [-2.518, 4.442, 15.767], [0.306, 2.052, 15.99], [-6.796, 5.844, 15.761], [-2.286, 11.196, 16.7], [4.727, 4.052, 16.872], [-1.403, 6.023, 17.213], [-3.586, 6.98, 17.256], [-5.22, 2.015, 17.427], [-5.074, 5.046, 17.52], [1.033, 8.104, 17.736], [6.305, 6.268, 17.707], [0.215, 3.686, 17.627], [-3.038, 1.023, 17.556], [2.379, 4.63, 17.823], [-0.121, 10.212, 17.637], [-2.768, 3.448, 17.961], [-8.084, 5.896, 17.946], [-2.016, 8.669, 18.301], [3.497, 6.754, 18.285], [-4.533, 7.442, 19.338], [0.904, 5.772, 19.412], [-6.962, 3.113, 19.214], [-1.306, 1.248, 19.152], [2.274, 8.019, 19.895], [-3.119, 10.217, 19.702], [-6.364, 5.577, 19.635], [-1.081, 4.032, 19.696], [-1.995, 6.218, 19.916], [3.612, 4.122, 19.789], [-4.226, 1.565, 19.946], [-9.667, 3.793, 19.584], [-0.066, 8.518, 20.3], [5.417, 6.461, 20.295], [-4.255, 4.537, 20.085], [0.981, 2.804, 20.117], [2.203, 6.474, 21.76], [-2.96, 8.549, 21.353], [-1.976, 2.691, 21.45], [-7.574, 4.567, 21.458], [-0.134, 4.933, 21.892], [-5.686, 6.605, 21.844], [2.192, 9.436, 21.92], [7.621, 7.638, 21.937], [4.248, 5.17, 21.898], [-1.058, 7.128, 21.973], [-4.304, 2.98, 21.941], [1.015, 1.281, 21.979], [2.403, 3.594, 22.355], [-2.962, 5.217, 22.43], [4.535, 7.843, 22.527], [-0.72, 10.186, 22.482]]}, "structure_relaxed_in_r2scan": {"lattice_angstrom": [[8.692, 7.528, 0.0], [-10.865, 3.764, 0.0], [3.415, -2.84, 41.466]], "species": ["Pt", "Pt", "Pt", "Pt", "Si", "Si", "Si", "Si", "Pt", "Pt", "Pt", "Pt", "Pt", "Pt", "Pt", "Pt", "Pt", "Si", "Pt", "Pt", "Pt", "Pt", "Pt", "Si", "Si", "Si", "Pt", "Cd", "Pt", "Pt", "Pt", "Pt", "Cd", "Cd", "Cd", "Cd", "Cd", "Cd", "Cd", "Se", "Se", "Se", "Se", "Se", "Se", "Se", "Cd", "Cd", "Cd", "Cd", "Cd", "Cd", "Cd", "Se", "Se", "Se", "Se", "Se", "Se", "Se", "Cd", "Cd", "Cd", "Cd", "Cd", "Cd", "Cd", "Se", "Se", "Se", "Se", "Se", "Se", "Se", "Cd", "Cd", "Cd", "Cd", "Cd", "Cd", "Cd", "Se", "Se", "Se", "Se", "Se", "Se", "Se", "Cd", "Cd", "Cd", "Cd", "Cd", "Cd", "Cd", "Se", "Se", "Se", "Se", "Se", "Se", "Se", "Cd", "Cd", "Cd", "Cd", "Cd", "Cd", "Cd", "Se", "Se", "Se", "Se", "Se", "Se", "Se", "Cd", "Cd", "Cd", "Cd", "Cd", "Cd", "Cd", "Se", "Se", "Se", "Se", "Se", "Se", "Se", "Cd", "Cd", "Cd", "Cd", "Cd", "Cd", "Se", "Se", "Se", "Se", "Se", "Se", "Se", "Cd", "Pt", "Pt", "Pt", "Si", "Pt", "Si", "Pt", "Pt", "Pt", "Pt", "Pt", "Pt", "Si", "Si", "Si", "Si", "Pt", "Pt", "Pt", "Si", "Pt", "Pt", "Pt", "Pt", "Pt", "Si", "Si", "Si", "Pt", "Pt", "Pt", "Pt", "Pt", "Pt", "Pt", "Pt", "Si", "Si", "Si", "Si", "Pt", "Pt", "Pt", "Pt", "Pt", "Pt", "Pt", "Pt", "Pt", "Pt", "Pt", "Pt", "Pt", "Pt", "Pt", "Pt", "Si", "Si", "Si", "Si", "Pt", "Pt", "Pt", "Pt"], "cartesian_positions_angstrom": [[-3.483, 5.377, -17.927], [1.85, 3.291, -18.025], [-2.979, 10.654, -17.807], [2.564, 7.753, -17.994], [-2.105, 7.243, -17.127], [-0.23, 1.817, -17.355], [3.019, 5.401, -17.504], [-5.73, 3.194, -17.407], [5.073, 6.705, -17.472], [-6.512, 5.445, -17.426], [-0.039, 8.5, -17.295], [-0.818, 4.197, -17.392], [-4.37, 8.026, -16.984], [-3.908, 1.84, -17.01], [-9.061, 4.411, -16.881], [3.348, 3.731, -15.684], [-2.033, 5.798, -15.269], [0.274, 5.368, -15.562], [-0.59, 0.648, -15.266], [2.277, 9.19, -15.668], [-4.506, 4.333, -15.587], [2.42, 6.358, -15.447], [-2.12, 9.139, -15.529], [-5.412, 6.455, -15.492], [6.531, 6.382, -15.593], [0.048, 10.08, -15.437], [0.752, 3.077, -15.32], [-2.196, 2.915, -15.084], [0.093, 7.652, -14.672], [-7.202, 4.342, -14.856], [4.845, 7.768, -14.807], [-4.404, 8.111, -14.231], [3.917, 5.061, -13.354], [1.629, 1.385, -13.258], [2.269, 8.684, -12.943], [-4.074, 4.808, -12.932], [0.122, 4.52, -12.842], [-1.948, 0.852, -12.808], [-1.926, 8.458, -12.791], [-6.507, 3.748, -12.306], [0.233, 7.129, -11.938], [4.385, 7.351, -12.018], [-2.077, 3.409, -11.834], [2.353, 3.544, -11.804], [-1.988, 10.976, -11.794], [-4.217, 7.288, -11.882], [-6.582, 3.851, -9.584], [2.145, 3.767, -9.214], [0.016, 0.016, -9.195], [0.036, 7.557, -9.264], [-2.204, 3.779, -9.214], [4.316, 7.572, -9.288], [-4.385, 7.562, -9.197], [-8.661, 5.013, -8.395], [4.319, 5.073, -8.406], [-4.42, 5.013, -8.458], [-2.165, 8.76, -8.406], [-2.186, 1.244, -8.4], [-0.021, 5.044, -8.4], [2.176, 8.898, -8.482], [-8.692, 5.018, -5.757], [4.346, 5.018, -5.757], [-4.346, 5.018, -5.757], [-2.173, 8.782, -5.757], [-2.173, 1.255, -5.757], [0.0, 5.018, -5.757], [2.173, 8.782, -5.757], [-6.519, 3.764, -4.877], [-4.346, 7.528, -4.877], [-2.173, 3.764, -4.877], [0.0, 7.528, -4.877], [0.0, 0.0, -4.877], [2.173, 3.764, -4.877], [4.346, 7.528, -4.877], [-6.519, 3.764, -2.212], [-4.346, 7.528, -2.212], [-2.173, 3.764, -2.212], [0.0, 7.528, -2.212], [0.0, 0.0, -2.212], [2.173, 3.764, -2.212], [4.346, 7.528, -2.212], [-8.692, 5.018, -1.332], [4.346, 5.018, -1.332], [-4.346, 5.018, -1.332], [-2.173, 8.782, -1.332], [-2.173, 1.255, -1.332], [0.0, 5.018, -1.332], [2.173, 8.782, -1.332], [-8.692, 5.018, 1.332], [4.346, 5.018, 1.332], [-4.346, 5.018, 1.332], [-2.173, 8.782, 1.332], [-2.173, 1.255, 1.332], [0.0, 5.018, 1.332], [2.173, 8.782, 1.332], [-6.519, 3.764, 2.212], [-4.346, 7.528, 2.212], [-2.173, 3.764, 2.212], [0.0, 7.528, 2.212], [0.0, 0.0, 2.212], [2.173, 3.764, 2.212], [4.346, 7.528, 2.212], [-6.519, 3.764, 4.877], [-4.346, 7.528, 4.877], [-2.173, 3.764, 4.877], [0.0, 7.528, 4.877], [0.0, 0.0, 4.877], [2.173, 3.764, 4.877], [4.346, 7.528, 4.877], [-8.692, 5.018, 5.757], [4.346, 5.018, 5.757], [-4.346, 5.018, 5.757], [-2.173, 8.782, 5.757], [-2.173, 1.255, 5.757], [0.0, 5.018, 5.757], [2.173, 8.782, 5.757], [-8.862, 4.97, 8.425], [4.36, 5.063, 8.424], [-4.382, 5.003, 8.415], [-2.146, 8.988, 8.406], [-2.035, 1.12, 8.406], [0.013, 5.034, 8.422], [2.201, 8.771, 8.427], [-2.175, 3.702, 9.138], [-6.593, 3.775, 9.229], [-4.29, 7.553, 9.186], [-0.035, 7.56, 9.26], [-2.173, 11.3, 9.602], [4.389, 7.56, 9.347], [2.199, 3.77, 9.287], [-2.134, 3.548, 11.741], [-6.667, 3.731, 11.876], [-4.267, 7.456, 11.793], [-0.085, 7.556, 11.894], [2.096, 3.872, 11.924], [4.475, 7.624, 12.029], [-4.354, 4.888, 12.468], [2.148, 8.72, 12.716], [-0.159, 5.028, 12.67], [4.491, 5.032, 12.742], [-8.795, 5.05, 12.824], [-2.107, 1.303, 13.144], [-2.264, 8.474, 13.277], [-2.136, 11.058, 13.799], [2.105, 2.978, 14.715], [-4.682, 4.937, 14.876], [2.091, 8.552, 15.169], [5.051, 5.49, 15.032], [-0.161, 4.64, 15.137], [-6.155, 3.313, 15.699], [-3.577, 8.595, 15.553], [-0.779, 8.894, 15.594], [-2.116, 2.095, 15.549], [2.573, 5.544, 15.678], [-8.399, 4.042, 15.72], [4.549, 7.619, 15.727], [0.448, 6.847, 15.758], [-2.49, 4.452, 15.774], [0.274, 2.089, 15.922], [-6.781, 5.831, 15.719], [-2.3, 11.22, 16.61], [4.807, 4.007, 16.822], [-1.371, 6.008, 17.254], [-3.549, 6.952, 17.22], [-5.291, 2.027, 17.433], [-5.046, 5.012, 17.528], [0.93, 8.11, 17.764], [6.311, 6.318, 17.697], [0.246, 3.646, 17.64], [-3.09, 1.06, 17.625], [2.423, 4.59, 17.796], [-0.141, 10.266, 17.595], [-2.754, 3.448, 17.972], [-8.031, 5.903, 17.936], [-2.021, 8.715, 18.253], [3.446, 6.754, 18.304], [-4.479, 7.387, 19.305], [0.98, 5.71, 19.426], [-7.046, 3.083, 19.228], [-1.358, 1.196, 19.22], [2.177, 7.97, 19.912], [-3.192, 10.113, 19.741], [-6.338, 5.551, 19.61], [-1.041, 4.037, 19.692], [-1.982, 6.226, 19.913], [3.68, 4.099, 19.767], [-4.326, 1.546, 19.92], [-9.758, 3.718, 19.596], [-0.154, 8.479, 20.319], [5.346, 6.446, 20.293], [-4.218, 4.51, 20.093], [1.008, 2.736, 20.096], [2.217, 6.477, 21.796], [-3.081, 8.491, 21.424], [-1.968, 2.711, 21.441], [-7.548, 4.596, 21.442], [-0.166, 4.942, 21.871], [-5.655, 6.581, 21.825], [2.162, 9.403, 21.926], [7.614, 7.609, 21.928], [4.248, 5.129, 21.915], [-1.128, 7.119, 22.007], [-4.309, 2.932, 21.907], [1.034, 1.245, 21.954], [2.344, 3.644, 22.347], [-2.967, 5.222, 22.455], [4.6, 7.879, 22.538], [-0.69, 10.196, 22.5]]}}], "notes_on_the_results": {"notes": ["the search could add or remove atoms at the chemical potentials given, as if from a reservoir, and the interface energy includes what that gained; had the two crystals been their only source, with pure elements left over, the same cells would give 1.19 J/m², or less if those elements reacted in turn", "the calculated gap is 0.2 to 0.4 eV narrower than the measured one"]}, "run_times": ["structure search with the learned potential PET-MAD, 2 runs (207 to 208 atoms): 735 to 847 s each on 16 vCPUs (Intel Xeon).", "r²SCAN relaxation in our DFT code, 2 runs (207 to 208 atoms): 386 to 424 s each on 60 vCPUs (AMD EPYC, Intel Xeon).", "r²SCAN single point in our DFT code (207 atoms): 1,573 s on 60 vCPUs (AMD EPYC).", "r²SCAN single point in our DFT code (208 atoms): 539 s on 60 vCPUs (AMD EPYC)."]}